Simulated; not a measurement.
{"formula": "VAgSb", "space_group": "P4/nmm", "property": "electric field gradients and quadrupole couplings", "method": {"name": "r²SCAN", "program": "dft", "known_error": "In our tests on 74 crystals, none a known magnet or with a U, 83 quadrupole couplings lay typically 10% from the measured ones, but small ones can be far off, and in four salts with nearly degenerate d orbitals Fe's Mössbauer splittings were mostly 1.6 to 3 times too large."}, "notes": ["The gradients are for atoms at rest. Vzz is the tensor's principal value of largest size. A coupling is the size of eQVzz/h, for the isotope's tabulated quadrupole moment Q (Stone, IAEA, INDC(NDS)-0833, 2021).", "Spin–orbit coupling is left out, which can move the gradients at and beside Sb. In our tests it moved some heavy elements' by next to nothing, and Bi's in Bi₂Se₃ by over half.", "The gradients are those of the magnetic state, whose order, uneven filling of the orbitals or slight distortion can give a site a gradient or an asymmetry that the structure's symmetry forbids. Where it makes a site's atoms differ, the largest is given. An NQR line leaves out the hyperfine field of that order, which would split it.", "The remaining notes are on the crystal's structure and ground state.", "r²SCAN can give a metal moments that are too large, or that the real one lacks, and can choose the wrong order."], "caution": "Some of these results are doubtful; see the notes after them.", "structure": {"origin_choice": 2, "cell": {"a": 3.225, "c": 11.857}, "sites": [["V", "2c", 0.25, 0.25, 0.0534], ["Ag", "2c", 0.25, 0.25, 0.5701], ["Sb", "2c", 0.25, 0.25, 0.8079]], "relaxed_in": "r²SCAN", "starting_structure": "a calculated one from the Alexandria database"}, "values": {"sites": {"V": {"Vzz_1e21_V_per_m2": 1.11, "asymmetry": 0.0, "isotope": "51V", "quadrupole_coupling_size_MHz": 1.4, "highest_NQR_line_MHz": 0.3}, "Ag": {"Vzz_1e21_V_per_m2": -4.57, "asymmetry": 0.0}, "Sb": {"Vzz_1e21_V_per_m2": -17.1, "asymmetry": 0.0, "Vzz_axis": "along c (along its bonds to Ag and V)", "isotope": "121Sb", "quadrupole_coupling_size_MHz": 225, "highest_NQR_line_MHz": 67.4}}}, "ground_state": {"method": "r²SCAN", "program": "dft", "energy_above_hull_meV_per_atom": 163, "magnetic_order": "antiferromagnetic"}, "notes_on_the_results": {"notes": ["By Löwdin's projections, Sb's p orbital along the axis of Vzz holds 1.32 electrons, and the two across it 1.09 each on average. These counts move charge from anions to cations, so they compare only between sites with like neighbours, and to about 0.03 electron. In our tests such counts followed large changes of a gradient, but not always those of about 10%.", "At V and Ag, a coarser mesh of k-points may change the gradient by up to a quarter, or by 0.04 × 10²¹ V/m² where it is small."]}, "run_times": {"this_property": ["r²SCAN single point with electric field gradients, 2 runs (6 atoms, spin-polarised): 36 s (1,536 k-points) and 63 s (3,240 k-points) on 16 vCPUs (AMD EPYC).", "r²SCAN single point (6 atoms, 726 k-points, spin-polarised): 3.3 min on 4 vCPUs (Intel Xeon).", "Together these used 40 vCPU-minutes."]}}